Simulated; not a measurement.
{"formula": "Ca3AlSb3", "space_group": "Pnma", "property": "band gap under pressure", "method": {"name": "r²SCAN+rVV10, from cells of slightly less and more volume with the shape and atoms relaxed, at 0 K", "program": "dft", "known_error": "In our tests of r²SCAN on nine mostly stiff crystals without moments, the gap's dE/d ln V was on average 1.0 eV from the measured one and its dE/dP 7 meV per GPa, though a soft crystal's error per GPa can be many times that."}, "notes": ["The slopes leave out spin–orbit coupling, which can change them.", "The remaining notes are on the crystal's structure and ground state.", "Without spin–orbit coupling, a narrow gap in r²SCAN+rVV10 of a compound of Sb, Te, Hg or Tl can be too wide as well as too narrow.", "With spin–orbit coupling a gap in r²SCAN+rVV10 is usually too narrow, so it needn't be nearer the real one than the gap without."], "caution": "Some of these results are doubtful; see the notes after them.", "structure": {"cell": {"a": 12.851, "b": 4.486, "c": 14.225}, "sites": [["Ca", "4c", 0.0597, 0.25, 0.111], ["Ca", "4c", 0.2723, 0.25, 0.2797], ["Ca", "4c", 0.3492, 0.25, 0.9956], ["Al", "4c", 0.0667, 0.25, 0.7029], ["Sb", "4c", 0.0402, 0.25, 0.3509], ["Sb", "4c", 0.1128, 0.25, 0.8898], ["Sb", "4c", 0.2556, 0.25, 0.6194]], "relaxed_in": "r²SCAN+rVV10", "starting_structure": "a calculated one from the Materials Project"}, "values": {"gap_slope_with_pressure_meV_per_GPa": null, "gap_slope_with_log_volume_eV": null, "least_direct_gap_slope_with_log_volume_eV": null, "hydrostatic_bulk_modulus_GPa": 42.4}, "measured": ["Measured: bulk modulus 39.1 GPa (speed of sound)."], "ground_state": {"method": "r²SCAN+rVV10", "program": "dft", "energy_above_hull_meV_per_atom": 0, "band_gap_eV": 0.57, "band_gap_with_spin_orbit_eV": 0.38, "magnetic_order": "none"}, "notes_on_the_results": {"notes": ["With 2% less and more volume (steps of 0.02 in ln V), and the shape and atoms relaxed, the pressure changes by +0.88 and −0.81 GPa, which is a bulk modulus of 42.4 GPa. Each 1% of volume changes a by 0.32%, b by 0.25% and c by 0.43%.", "The r²SCAN+rVV10 gap changes by −54 meV when squeezed and by +38 meV when stretched. Those make no single slope. The squeezed side alone gives a dE/d ln V of 2.68 eV and the stretched side 1.89, and neither counts as a result.", "The least direct gap changes by −54 meV when squeezed and by +38 meV when stretched. Those make no single slope. The squeezed side alone gives a dE/d ln V of 2.68 eV and the stretched side 1.89, and neither counts as a result.", "The remaining notes are on the crystal's structure and ground state.", "The ground state's band edges weren't searched for again with spin–orbit coupling, so its gap with that may be too wide."]}, "run_times": {"this_property": ["r²SCAN+rVV10 relaxation in a fixed cell, 6 runs (28 atoms, 60 k-points): from 38 s (3 steps) to 78 s (4 steps) on 16 vCPUs (AMD EPYC), summing to 5.2 min.", "r²SCAN+rVV10 single point with band energies, 3 runs (28 atoms, 32 k-points, bands at 21 k-points): 24 to 34 s each on 16 vCPUs (AMD EPYC), summing to 84 s.", "Together these used 1.8 vCPU-hours."]}}